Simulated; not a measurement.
{"formula": "Cu7PSe6", "space_group": "Pna2_1", "property": "electric field gradients and quadrupole couplings", "method": {"name": "r²SCAN", "program": "dft", "known_error": "In our tests on 74 crystals, 83 quadrupole couplings of various elements lay typically 10% from the measured ones, and within 25% four times in five, though small ones can be far off."}, "notes": ["The gradients are for atoms at rest. Vzz is the tensor's principal value of largest size. A coupling is the size of eQVzz/h, for the isotope's tabulated quadrupole moment Q (Stone, IAEA, INDC(NDS)-0833, 2021). A site's number counts its element's sites in the structure's order.", "The remaining notes are on the crystal's structure and ground state.", "r²SCAN puts Cu's and Ag's filled d levels too high, so such a compound's gap is typically 0.6 to 1.1 eV too narrow, and can close."], "caution": "Some of these results are doubtful; see the notes after them.", "structure": {"cell": {"a": 14.366, "b": 7.136, "c": 10.059}, "sites": [["Cu", "4a", 0.0391, 0.073, 0], ["Cu", "4a", 0.0585, 0.4499, 0.3356], ["Cu", "4a", 0.1168, 0.7088, 0.1833], ["Cu", "4a", 0.152, 0.0264, 0.2825], ["Cu", "4a", 0.2138, 0.7242, 0.6672], ["Cu", "4a", 0.2317, 0.411, 0.9656], ["Cu", "4a", 0.2342, 0.5446, 0.4261], ["P", "4a", 0.1272, 0.2479, 0.6676], ["Se", "4a", 0.0076, 0.2489, 0.5274], ["Se", "4a", 0.1113, 0.7672, 0.4202], ["Se", "4a", 0.12, 0.506, 0.7912], ["Se", "4a", 0.1287, 0.9947, 0.7937], ["Se", "4a", 0.1217, 0.2815, 0.1459], ["Se", "4a", 0.2531, 0.2467, 0.5397]], "relaxed_in": "r²SCAN", "starting_structure": "a measured one from the Crystallography Open Database"}, "values": {"sites": {"Cu1": {"Vzz_1e21_V_per_m2": -4.48, "asymmetry": 0.29, "Vzz_axis": "towards a neighbouring Se", "isotope": "63Cu", "quadrupole_coupling_size_MHz": 23.8, "highest_NQR_line_MHz": 12.1}, "Cu2": {"Vzz_1e21_V_per_m2": -3.06, "asymmetry": 0.68, "Vzz_axis": "towards a neighbouring Se", "isotope": "63Cu", "quadrupole_coupling_size_MHz": 16.3, "highest_NQR_line_MHz": 8.75}, "Cu3": {"Vzz_1e21_V_per_m2": 3.2, "asymmetry": 0.24, "Vzz_axis": "at 90° to its shortest bond (to Se)", "isotope": "63Cu", "quadrupole_coupling_size_MHz": 17.0, "highest_NQR_line_MHz": 8.6}, "Cu4": {"Vzz_1e21_V_per_m2": -5.71, "asymmetry": 0.23, "Vzz_axis": "towards a neighbouring Se", "isotope": "63Cu", "quadrupole_coupling_size_MHz": 30.4, "highest_NQR_line_MHz": 15.3}, "Cu5": {"Vzz_1e21_V_per_m2": -4.38, "asymmetry": 0.64, "Vzz_axis": "at 15° to its shortest bond (to Se)", "isotope": "63Cu", "quadrupole_coupling_size_MHz": 23.3, "highest_NQR_line_MHz": 12.4}, "Cu6": {"Vzz_1e21_V_per_m2": -1.49, "asymmetry": 0.68, "Vzz_axis": "at 43° to its shortest bond (to Se)", "isotope": "63Cu", "quadrupole_coupling_size_MHz": 7.93, "highest_NQR_line_MHz": 4.26}, "Cu7": {"Vzz_1e21_V_per_m2": 4.17, "asymmetry": 0.35, "Vzz_axis": "at 83° to its shortest bond (to Se)", "isotope": "63Cu", "quadrupole_coupling_size_MHz": 22.2, "highest_NQR_line_MHz": 11.3}, "P": {"Vzz_1e21_V_per_m2": 0.21, "asymmetry": 0.51}, "Se1": {"Vzz_1e21_V_per_m2": 39.2, "asymmetry": 0.29}, "Se2": {"Vzz_1e21_V_per_m2": 4.49, "asymmetry": 0.91}, "Se3": {"Vzz_1e21_V_per_m2": 38.0, "asymmetry": 0.2}, "Se4": {"Vzz_1e21_V_per_m2": 40.6, "asymmetry": 0.14}, "Se5": {"Vzz_1e21_V_per_m2": 6.36, "asymmetry": 0.09}, "Se6": {"Vzz_1e21_V_per_m2": 36.9, "asymmetry": 0.18}}}, "ground_state": {"method": "r²SCAN", "program": "dft", "energy_above_hull_meV_per_atom": 66, "magnetic_order": "none"}, "notes_on_the_results": {"notes": ["By Löwdin's projections, Cu1's d orbitals hold 9.84 electrons, and dxy + dx²−y² − (dxz + dyz)/2 − dz² is +0.01, with z along the axis of Vzz; Cu4's d orbitals hold 9.83 electrons, and dxy + dx²−y² − (dxz + dyz)/2 − dz² is +0.10, with z along the axis of Vzz; Cu5's d orbitals hold 9.83 electrons, and dxy + dx²−y² − (dxz + dyz)/2 − dz² is +0.04, with z along the axis of Vzz. These counts move charge from anions to cations, so they compare only between sites with like neighbours, and to about 0.03 electron. A positive imbalance makes Vzz more positive, but uneven p orbitals, which aren't counted, often outweigh it.", "Where the asymmetry is near 1, Vzz's sign and axis say little.", "The remaining notes are on the crystal's structure and ground state.", "Learned potentials relaxed some other structures of this formula and put them higher, and DFT didn't calculate them, so one may still be lower."]}, "run_times": {"this_property": ["r²SCAN single point with electric field gradients (56 atoms, 54 k-points): 6.0 min on 16 vCPUs (Intel Xeon).", "r²SCAN single point (56 atoms, 54 k-points): 8.8 min on 16 vCPUs (Intel Xeon).", "Together these used 3.9 vCPU-hours."]}}